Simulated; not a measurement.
{"formula": "Ba8Cu8O19", "space_group": "P1", "property": "magnetic ground state among collinear orders", "method": {"name": "r²SCAN", "program": "dft", "known_error": "On oxides and halides that come out as metals without a U in our tests, it told rightly whether a magnet has a net moment or is an antiferromagnet in 25 of 44, and gave moments to 32 of 38 that have no magnetic order. Its competing phases and elements may have used any of our builds. Put on one zero, their energies agreed within 0.13 meV per atom in nine of ten, but about one magnetic run in fifty ended in another state."}, "notes": ["The moments are spins alone, and a site's is that within a sphere whose radius is about 0.4 of its atom's shortest bond.", "A label such as Cu1 counts that element's sites, in the structure's order.", "The polarisation is averaged over about 0.1 eV.", "Without a U, r²SCAN can turn an insulating oxide or halide with moments into a metal.", "r²SCAN can give a metal moments that are too large, or that the real one lacks, and can choose the wrong order."], "caution": "Some of these results are doubtful; see the notes after them.", "structure": {"cell": {"a": 5.677, "b": 9.278, "c": 9.787, "alpha": 91.56, "beta": 90.57, "gamma": 89.69}, "sites": [["Ba", "1a", 0, 0, 0], ["Ba", "1a", 0.0041, 0.7543, 0.6543], ["Ba", "1a", 0.0168, 0.2515, 0.3243], ["Ba", "1a", 0.5024, 0.5012, 0.4992], ["Ba", "1a", 0.5058, 0.7376, 0.1639], ["Ba", "1a", 0.5005, 0.0076, 0.4918], ["Ba", "1a", 0.518, 0.2732, 0.8169], ["Ba", "1a", 1.0043, 0.5013, 0.997], ["Cu", "1a", 0.0056, 0.8852, 0.314], ["Cu", "1a", 0.0203, 0.3952, 0.6521], ["Cu", "1a", 0.0195, 0.1229, 0.6593], ["Cu", "1a", 0.5045, 0.6278, 0.8188], ["Cu", "1a", 0.5234, 0.3821, 0.15], ["Cu", "1a", 0.5118, 0.9048, 0.7955], ["Cu", "1a", 0.5255, 0.1129, 0.1534], ["Cu", "1a", 1.0075, 0.6111, 0.3153], ["O", "1a", 0.2052, 0.753, 0.3941], ["O", "1a", 0.2516, 0.5087, 0.7465], ["O", "1a", 0.2473, 0.2521, 0.5838], ["O", "1a", 0.2488, 0.0206, 0.7641], ["O", "1a", 0.2886, 0.4785, 0.2384], ["O", "1a", 0.2926, 0.0097, 0.225], ["O", "1a", 0.3094, 0.2398, 0.0816], ["O", "1a", 0.4986, 0.5267, 0.9765], ["O", "1a", 0.4949, 0.7504, 0.66], ["O", "1a", 0.6863, 0.7828, 0.9046], ["O", "1a", 0.7539, 0.4949, 0.2463], ["O", "1a", 0.7491, 0.2403, 0.0793], ["O", "1a", 0.75, -0.0015, 0.2412], ["O", "1a", 0.7883, 0.4974, 0.7399], ["O", "1a", 0.7813, 0.0273, 0.7454], ["O", "1a", 0.8011, 0.2533, 0.5877], ["O", "1a", 0.9988, 0.5196, 0.4762], ["O", "1a", 0.9975, 0.7456, 0.1656], ["O", "1a", 0.997, 0.9868, 0.4741]], "relaxed_in": "r²SCAN", "starting_structure": "a calculated one from the Materials Project"}, "values": {"magnetic_order": "ferromagnetic", "kind_of_order_is_decided_in_this_method": false, "net_moment_μB_per_formula_unit": 1.97, "magnetisation_T": 0.045, "site_moments_μB": {"Cu1": 0.04, "Cu2": 0.16, "Cu4": 0.22, "Cu5": 0.11, "Cu6": 0.5, "Cu7": 0.04, "Cu8": 0.08, "O1": 0.05, "O4": 0.08, "O7": 0.05, "O9": 0.23, "O10": 0.19, "O16": 0.06}, "spin_polarisation_at_fermi_level_percent": 71, "list_of_orders": [{"order": "spins opposed in none of the Cu4–Cu6 pairs at 2.59 Å, all of the Cu2–Cu6 pairs at 5.53 Å and none of the Cu2–Cu4 pairs at 8.95 Å", "energy_meV_per_magnetic_atom": -1.8}, {"order": "spins opposed in none of the Cu4–Cu6 pairs at 2.59 Å, none of the Cu2–Cu6 pairs at 5.53 Å and all of the Cu2–Cu4 pairs at 8.95 Å", "energy_meV_per_magnetic_atom": -0.8}, {"order": "parallel spins", "energy_meV_per_magnetic_atom": 0}]}, "ground_state": {"method": "r²SCAN", "program": "dft", "energy_above_hull_meV_per_atom": 39}, "notes_on_the_results": {"notes": ["By their coarse meshes of k-points, the list's energies can be several meV off.", "The magnetic order is undecided, since the lowest states are too close to rank with confidence. One of them has opposed spins and no net moment, and the values are for another. The pairs that O bridges at over 140° are Cu–O–Cu at 3.83 Å (172°) and 3.97 Å (173°).", "No state is clearly lower than this one, of those found from 18 collinear starts. The list's distances and energies, per magnetic atom, are from rougher runs with fewer k-points, on the structure relaxed from parallel spins. With the full k-points, and relaxed only where that promised a gain, the best other state lies 2.5 meV per magnetic atom lower. That is so slight that parallel spins are shown by convention. The list leaves out further states, from +6.0 up. The atoms that count as magnetic here are 1/8 of the Cu.", "The minority spin has a gap of 0.50 eV, with the Fermi level within 0.05 eV of its upper edge."]}}